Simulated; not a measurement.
{"title": "HBr breaking the Si–Si back bond of (*Si)₃SiBr, on Si(111), with one H on each top Si atom", "sort": "cleavage of a back bond", "process": "chemical etching, by neutral molecules or atoms in a vacuum, with no ions, light or solvent", "equation": "(*Si)₃SiBr + HBr(g) → (*Si)₂SiBr₂ + *SiH", "notation": "A star marks an atom that is bound to the rest of the solid, a dot a dangling bond, and (g) one molecule or atom in the gas.", "surface": "Si(111), with one H on each top Si atom. On the reacting Si atom, Br took the place of H.", "molecules": ["HBr, hydrogen bromide"], "series": [{"series": "A molecule breaks one of a surface atom's bonds (the proton's relay: none; the surface: Si(111), with one H on each top Si atom; the site: 1; the bond: to *Si (a back bond); the atom's end groups: Br; the atom's bonds to the solid: 3)", "what_changes": "the etchant", "here": "HBr"}, {"series": "A molecule breaks one of a surface atom's bonds (the etchant: HBr; the proton's relay: none; the surface: Si(111), with one H on each top Si atom; the site: 1; the bond: to *Si (a back bond); the atom's bonds to the solid: 3)", "what_changes": "the atom's end groups", "here": "Br"}, {"series": "A molecule breaks one of a surface atom's bonds (the etchant: HBr; the proton's relay: none; the atom's end groups: Br; the atom's bonds to the solid: 3; the kind of bond: one to the solid)", "what_changes": "the surface and its site, and where an atom has unlike bonds the one that breaks", "here": "Si(111), with one H on each top Si atom; site 1; (*Si)₃SiBr; bond to *Si (a back bond)"}, {"series": "A molecule breaks one of a surface atom's bonds (the etchant: HBr; the proton's relay: none; the surface: Si(111), with one H on each top Si atom; the site: 1; the atom's end groups at first: Br; the kind of bond: one to the solid; the earlier steps' gas: HBr)", "what_changes": "the number of earlier steps on that atom", "here": "0, (*Si)₃SiBr, bond to *Si (a back bond)"}, {"series": "A molecule breaks one of a surface atom's bonds (the etchant: HX; the proton's relay: none; the surface: Si(111), with one H on each top Si atom; the site: 1; the bond: to *Si (a back bond); the atom's end groups: X; the atom's bonds to the solid: 3)", "what_changes": "the halogen X", "here": "Br"}], "method": {"slab": "The slab was cut from the bulk crystal, with 3 bilayers and an H-capped back. The lowest bilayer and its H are held. For this record DFT relaxed all but the 27 held atoms of the slab's 72 (Si₅₄H₁₇Br), in a periodic cell of 11.53 by 11.53 Å at 120° (1.15 nm²) that is 27.5 Å high. The cell's sides and the held atoms' places were set beforehand, with our DFT code, another plane-wave PAW code.", "dft": "Plane-wave PAW DFT in VASP 6.6.1, with a cutoff of 500 eV, a 2×2 mesh of k-points shifted from Γ by 0.5 and 0.5 of a step, Gaussian smearing of 0.01 eV and a dipole correction. Each gas is one molecule in a box, at the same cutoff. The PAW datasets are VASP's Br_GW, H_GW and Si, whose projectors are applied in real space on slabs. Structures were converged on r²SCAN+rVV10's own forces, to 0.03 eV/Å unless a doubt says otherwise, by our optimiser, in which a learned potential only chooses the next point. Each energy is then a single point from a fresh start, with its total moment held at a whole number. Where a closed shell on a slab had orbitals that polarise easily, or a narrow gap, a start with opposed moments was tried too, and a triplet if that won, if the gap was narrow or, in r²SCAN+rVV10, if one atom had filled and empty levels close together. A molecule with a small gap was tried at other total moments. Other methods began from r²SCAN+rVV10's moments, and on a slab kept an open shell's total. The lowest state is given, and that search can miss a lower one. The values in HSE06-D3(BJ), rev-vdW-DF2 and RPBE are such single points on r²SCAN+rVV10's structures, and not those methods' own minima or saddles. RPBE has no dispersion term, so can put a state that dispersion binds, as it does a large adsorbed molecule, far too high. Short launches in RPBE start each run, seed its spins, and print the charges of r²SCAN+rVV10's orbitals, which they then hold still. Their energies and forces, of which VASP can warn, aren't used. HSE06's exact exchange is on VASP's coarser grid (PRECFOCK = Fast), which by an estimate puts about 1% of such cases off by 0.02 to 0.05 eV, or over 10% of a small value.", "search": "Paths were searched with the potential PET-MAD (PET-MAD-S 1.6, learned from r²SCAN without spin), with D3(BJ) added. From 3 choices of reacting atoms it relaxed 100 poses with the bonds half made, tried to climb from 7 of them to saddles, and drove the bonds from 10 other starts, and found 16 paths, repeats included. 3 of the lowest paths were then tried in DFT. The record gives one that runs downhill from the gas if there is one, and otherwise the lowest, preferring those without side reactions. Each saddle has a negative curvature in DFT, and was followed down on both sides. A lower path, or another reaction altogether, may exist. Any barrier between the gas and the path's start wasn't searched for in DFT. Beside those counts, a second search from 26 new starts, with another learned potential, offered DFT one further path. The lowest product was also sought by a second search, from new starts.", "zero_point_terms": "They are harmonic, from the vibrations of 12 atoms at and around the reacting bonds, with all the others held. DFT's are from central differences of 0.03 Å, which soften the turning of an X–H, so that a free H₂'s or HF's reads up to about 200i cm⁻¹. "}, "known_errors": ["Where 17 saddles from the same search were set against experiments, mostly for small molecules on silicon and metals, r²SCAN+rVV10's energy from the gas was off by 0.38 eV on average (70% of their mean size), and too low in 16. Against seven measured activation energies of eliminations from silanes, halodisilanes and germanes in the gas, r²SCAN+rVV10 with zero-point terms was off by 0.18 eV on average (8%), and missed our mark on the changes between like reactions (0.28 eV off, or about 100% of their mean size). On those molecules ωB97M-V (7%) and CCSD(T) (5%) met our marks. The highest step of one atom's removal didn't predict the measured activation energies of eight whole etches of Si and SiO₂, and missed our mark. Three of those, all by halogens or their atoms, had a stage for which no path to a stable product was found, and the other five were off by 0.8 eV on average (about 80%). These checks, and any counts of repeated searches, are from calculations in our DFT code, another code. The quickest 26 of 28 steps that were searched afresh in both codes had the same sort of outcome, though in one a search found only a part of the path. Their r²SCAN+rVV10 barriers and other energies differed by a mean 0.018 eV (under 2%), and by at most 0.05 eV but for two reaction energies (0.13 and 0.28 eV), whose searches probably found different products. The other 2 weren't compared.", "In a random 44 steps with a whole barrier, a harder search from another seed moved that by a mean 0.04 eV (3%), and lowered no highest saddle by over 0.05 eV, but in two it found only a barrier 0.3 or 0.5 eV (5 or 48%) higher. Of eight with a partial or stray path, it lowered one by 1.05 eV (75% of those barriers' mean). Of 11 with no barrier, it gave a saddle in one. ", "Energies are electronic ones, extrapolated to no smearing, with no zero-point, thermal or entropy terms and no spin–orbit coupling. They hold for this slab and coverage, and the slab's size wasn't varied for this case."], "doubts": ["Some of these results are doubtful; see the notes after them."], "reacting_bonds": {"mechanism_searched": "The reacting Si atom gains Br, and the Si atom from which it parts gains H.", "site_and_mechanism": "directly", "bonds_to_form": ["Si46–Br73", "Si45–H74"], "bonds_to_break": ["Br73–H74", "Si46–Si45"]}, "outcome": "Two saddles were found on the path.", "values": [{"quantity": "barrier", "definition": "The energy of saddle 2 less that of the path's start. It's the path's largest rise from a minimum to a later saddle.", "eV": {"r²SCAN+rVV10": 1.98, "HSE06-D3(BJ)": 2.04, "rev-vdW-DF2": 1.81, "RPBE": 2.26}, "agreement": "The slab's 3 methods with dispersion span 0.23 eV, or 12% of r²SCAN+rVV10's value.", "zero_point_term_to_add_eV": {"r²SCAN+rVV10": -0.01}}, {"quantity": "saddle's energy from the gas", "definition": "The energy of saddle 2 less that of the reactants apart. It's negative where the saddle lies below the gas's level.", "eV": {"r²SCAN+rVV10": 1.79, "HSE06-D3(BJ)": 1.79, "rev-vdW-DF2": 1.6, "RPBE": 2.29}, "agreement": "The slab's 3 methods with dispersion agree on the sign, and span 0.19 eV, or 11% of r²SCAN+rVV10's value. RPBE, without dispersion, has the same sign as r²SCAN+rVV10.", "zero_point_term_to_add_eV": {"r²SCAN+rVV10": 0.01}}, {"quantity": "reverse barrier, with further reactions", "definition": "The energy of saddle 1 less that of intermediate 1. It's the largest such rise on the way back from the path's end. It isn't that of the equation as written, since other bonds have changed too (in saddle 1, Si45–Si48 parted or parting; in intermediate 1, Si45–Si48 parted).", "eV": {"r²SCAN+rVV10": 1.67, "HSE06-D3(BJ)": 1.75, "rev-vdW-DF2": 1.52, "RPBE": 1.56}, "agreement": "The slab's 3 methods with dispersion span 0.23 eV, or 14% of r²SCAN+rVV10's value.", "zero_point_term_to_add_eV": {"r²SCAN+rVV10": -0.1}}, {"quantity": "adsorption energy", "definition": "The energy of the path's start less that of the reactants apart. It's negative where the gas binds, before it reacts. Only places near the reacting sites were searched.", "eV": {"r²SCAN+rVV10": -0.19, "HSE06-D3(BJ)": -0.25, "rev-vdW-DF2": -0.21, "RPBE": 0.03}, "agreement": "The slab's 3 methods with dispersion agree on the sign, and span 0.06 eV, or 32% of r²SCAN+rVV10's value.", "zero_point_term_to_add_eV": {"r²SCAN+rVV10": 0.03}}, {"quantity": "reaction energy", "definition": "The energy of the path's end less that of the reactants apart. It's negative where the step releases energy. The product is the minimum in which this path ends, and may not be the lowest.", "eV": {"r²SCAN+rVV10": 0.42, "HSE06-D3(BJ)": 0.36, "rev-vdW-DF2": 0.35, "RPBE": 1.02}, "agreement": "The slab's 3 methods with dispersion agree on the sign, and span 0.07 eV, or 17% of r²SCAN+rVV10's value. RPBE, without dispersion, has the same sign as r²SCAN+rVV10.", "zero_point_term_to_add_eV": {"r²SCAN+rVV10": 0.07}}], "rate_constants": {"about": "log₁₀ of rates in s⁻¹ over one saddle at one site, by harmonic transition-state theory. Each takes its method's energies, and r²SCAN+rVV10's quantum vibrations of the atoms that the zero-point terms cover, with those under 50 cm⁻¹ raised to that. The spread is that of the methods with dispersion. It isn't the whole error, since tunnelling, other paths, anharmonic motion and the other atoms' entropy are left out. None is given where a barrier is too low for the theory, or from a molecule that the method binds by under 3kT. They haven't been checked against measurements, and aren't rates of growth or etching.", "tables": [{"of": "From the gas over saddle 2. It's for a free site and an ideal gas at 1 Torr, and holds while adsorbed molecules mostly desorb again. None is given where they would mostly fill the site.", "rates": [{"celsius": 25, "log10_per_second": {"r²SCAN+rVV10": -28.2, "HSE06-D3(BJ)": -28.2, "rev-vdW-DF2": -25.0, "RPBE": -36.7}, "spread_in_decades": 3.2}, {"celsius": 250, "log10_per_second": {"r²SCAN+rVV10": -15.0, "HSE06-D3(BJ)": -15.0, "rev-vdW-DF2": -13.2, "RPBE": -19.8}, "spread_in_decades": 1.8}, {"celsius": 600, "log10_per_second": {"r²SCAN+rVV10": -7.9, "HSE06-D3(BJ)": -7.9, "rev-vdW-DF2": -6.8, "RPBE": -10.8}, "spread_in_decades": 1.1}]}, {"of": "From the path's start over saddle 2. The molecule can desorb instead, so this doesn't rank gases by how readily they react.", "rates": [{"celsius": 25, "log10_per_second": {"r²SCAN+rVV10": -21.4, "HSE06-D3(BJ)": -22.4, "rev-vdW-DF2": -18.5, "RPBE": null}, "spread_in_decades": 3.9}, {"celsius": 250, "log10_per_second": {"r²SCAN+rVV10": -7.2, "HSE06-D3(BJ)": -7.8, "rev-vdW-DF2": -5.5, "RPBE": null}, "spread_in_decades": 2.3}]}]}, "notes": ["Where two minima follow each other on the path, the saddle between them wasn't located. They can differ in conformation or in bonding.", "A separate search over sites and conformers found no product of this equation alone that lies more than 0.05 eV below this path's."], "states": {"about": "All of these are r²SCAN+rVV10's, unless a key names another method. An atom's number is its place in the cell, and a bonded neighbour is any atom within about 1.3 times the sum of the covalent radii, which at a saddle can be a mere contact. Energies count from the surface before the step, with any arriving gas far away. An imaginary wavenumber is from DFT's curvature along a direction that the optimiser's model gave, so its size is roughly a lower limit. Stiff vibrations are the harmonic ones above 1300 cm⁻¹, of the atoms around the reacting bonds alone. A slab's gap and edges are those of the whole thin slab at its k-points, surface states and underside included, so they aren't the material's own. Those points omit Γ, so they can overstate even the slab's gap, and serve only to compare states. Where a molecule has no bound empty level, its LUMO is a state of its box. The dipole is the whole cell's, and is positive where its positive end is on top. Bader's charges are left out where their basins were doubtful, and on a slab with covalent bonds between like atoms, where their signs can mislead. Hirshfeld's are on another scale, and are usually several times smaller. ", "in_order": [{"state": "the surface before the step", "is": "a minimum", "lengths_Å": {"Si46–Si45": 2.34}, "stiff_vibrations_per_cm": [2151, 2154], "bonded_neighbours_Å": {"Si45": "Si46 2.34, Si54 2.35, Si48 2.35, Si30 2.35", "Si46": "Br72 2.26, Si45 2.34, Si37 2.34, Si43 2.34"}, "hirshfeld_charges_e": {"Si45": -0.01, "Si46": 0.07}, "gap_eV": {"r²SCAN+rVV10": 1.43, "HSE06-D3(BJ)": 1.85}, "band_edges_from_the_vacuum_eV": {"r²SCAN+rVV10": {"highest_filled": -5.25, "lowest_empty": -3.82}, "HSE06-D3(BJ)": {"highest_filled": -5.5, "lowest_empty": -3.65}}, "dipole_e_Å": -0.12}, {"state": "the arriving gas", "is": "a molecule of HBr", "lengths_Å": {"Br73–H74": 1.42}, "stiff_vibrations_per_cm": [2650], "bonded_neighbours_Å": {"Br73": "H74 1.42", "H74": "Br73 1.42"}, "hirshfeld_charges_e": {"Br73": -0.09, "H74": 0.09}, "homo_lumo_gap_eV": {"r²SCAN+rVV10": 6.77, "HSE06-D3(BJ)": 7.31}}, {"state": "the path's start", "is": "a minimum", "energy_eV": -0.19, "lengths_Å": {"Si46–Br73": 5.43, "Si45–H74": 4.65, "Br73–H74": 1.43, "Si46–Si45": 2.34}, "stiff_vibrations_per_cm": [2153, 2166, 2500], "bonded_neighbours_Å": {"Si45": "Si46 2.34, Si54 2.35, Si48 2.35, Si30 2.35", "Si46": "Br72 2.27, Si45 2.34, Si37 2.34, Si43 2.35", "Br73": "H74 1.43", "H74": "Br73 1.43"}, "hirshfeld_charges_e": {"Si45": -0.01, "Si46": 0.08, "Br73": -0.07, "H74": 0.05}, "gap_eV": {"r²SCAN+rVV10": 1.43, "HSE06-D3(BJ)": 1.85}, "dipole_e_Å": -0.26}, {"state": "saddle 1", "is": "a saddle", "energy_eV": 1.75, "lengths_Å": {"Si46–Br73": 3.53, "Si45–H74": 1.73, "Br73–H74": 2.06, "Si46–Si45": 2.38}, "angles_deg": {"H74–Br73–Si46": 52, "Si45–Si46–Br73": 73, "Br73–H74–Si45": 149, "Si46–Si45–H74": 84}, "imaginary_wavenumber_per_cm": 476, "stiff_vibrations_per_cm": [1397, 2168, 2189], "bonded_neighbours_Å": {"Si45": "H74 1.73, Si54 2.33, Si46 2.38, Si30 2.42, Si48 2.77", "Si46": "Br72 2.25, Si43 2.33, Si37 2.36, Si45 2.38", "Br73": "Si48 2.90", "H74": "Si48 1.69, Si45 1.73"}, "hirshfeld_charges_e": {"Si45": 0.07, "Si46": 0.08, "Br73": -0.21, "H74": -0.04}, "gap_eV": {"r²SCAN+rVV10": 1.4, "HSE06-D3(BJ)": 1.83}, "dipole_e_Å": -0.5, "other_bonds_since_the_reactants": "Si48–Br73 and Si48–H74 formed"}, {"state": "intermediate 1", "is": "a minimum", "energy_eV": 0.08, "lengths_Å": {"Si46–Br73": 4.06, "Si45–H74": 1.49, "Br73–H74": 2.86, "Si46–Si45": 2.33}, "stiff_vibrations_per_cm": [2119, 2153, 2174], "bonded_neighbours_Å": {"Si45": "H74 1.49, Si54 2.32, Si46 2.33, Si30 2.33", "Si46": "Br72 2.25, Si43 2.33, Si45 2.33, Si37 2.34", "Br73": "Si48 2.24", "H74": "Si45 1.49"}, "hirshfeld_charges_e": {"Si45": 0.04, "Si46": 0.07, "Br73": -0.05, "H74": -0.1}, "gap_eV": {"r²SCAN+rVV10": 1.42, "HSE06-D3(BJ)": 1.85}, "dipole_e_Å": -0.22, "other_bonds_since_the_reactants": "Si48–Br73 formed, and Si45–Si48 parted"}, {"state": "intermediate 2", "is": "a minimum", "energy_eV": 1.58, "lengths_Å": {"Si46–Br73": 2.33, "Si45–H74": 1.62, "Br73–H74": 2.87, "Si46–Si45": 2.44}, "other_bonds_since_the_reactants": "Si48–H74 formed, and Si45–Si48 parted"}, {"state": "saddle 2", "is": "a saddle", "energy_eV": 1.79, "lengths_Å": {"Si46–Br73": 2.3, "Si45–H74": 1.54, "Br73–H74": 2.77, "Si46–Si45": 2.77}, "angles_deg": {"H74–Br73–Si46": 59, "Si45–Si46–Br73": 77, "Br73–H74–Si45": 91, "Si46–Si45–H74": 65}, "imaginary_wavenumber_per_cm": 348, "stiff_vibrations_per_cm": [1875, 2194, 2200], "bonded_neighbours_Å": {"Si45": "H74 1.54, Si30 2.33, Si54 2.35, Si48 2.61, Si46 2.77", "Si46": "Br73 2.30, Br72 2.39, Si43 2.37, Si37 2.39, Si45 2.77", "Br73": "Si46 2.30", "H74": "Si45 1.54, Si48 1.80"}, "hirshfeld_charges_e": {"Si45": 0.03, "Si46": 0.12, "Br73": -0.05, "H74": -0.05}, "gap_eV": {"r²SCAN+rVV10": 1.37, "HSE06-D3(BJ)": 1.78}, "dipole_e_Å": -0.3, "other_bonds_since_the_reactants": "Si48–H74 formed"}, {"state": "the path's end", "is": "a minimum", "energy_eV": 0.42, "lengths_Å": {"Si46–Br73": 2.26, "Si45–H74": 1.51, "Br73–H74": 2.83, "Si46–Si45": 3.38}, "stiff_vibrations_per_cm": [2026, 2177, 2179], "bonded_neighbours_Å": {"Si45": "H74 1.51, Si30 2.32, Si54 2.33, Si48 2.33", "Si46": "Br73 2.26, Br72 2.29, Si37 2.39, Si43 2.39", "Br73": "Si46 2.26", "H74": "Si45 1.51"}, "hirshfeld_charges_e": {"Si45": 0.05, "Si46": 0.15, "Br73": -0.03, "H74": -0.1}, "gap_eV": {"r²SCAN+rVV10": 1.48, "HSE06-D3(BJ)": 1.9}, "dipole_e_Å": -0.2}]}, "structures": {"about": "Positions in Å of the reacting groups and the atoms that hold them, with the vacuum along +z. The minima and saddles are r²SCAN+rVV10's. The slab is periodic in its plane, so two bonded atoms may be printed a cell apart.", "the path's start": "Si30 3.85 2.22 11.40; Si37 5.79 5.56 13.75; Si43 1.92 5.55 13.76; Si45 3.85 2.20 13.75; Si46 3.86 4.43 14.46; Si48 5.77 1.10 14.53; Si54 1.92 1.11 14.53; Br72 3.86 4.43 16.74; Br73 7.03 2.67 18.50; H74 5.95 3.26 17.77", "saddle 1": "Si30 3.89 2.21 11.49; Si37 5.76 5.55 13.84; Si43 1.86 5.59 13.68; Si45 3.77 2.28 13.90; Si46 3.75 4.56 14.58; Si48 6.04 0.92 14.72; Si54 1.89 1.08 14.59; Br72 3.23 5.03 16.71; Br73 5.79 2.83 16.89; H74 4.92 2.09 15.18", "saddle 2": "Si30 3.87 2.21 11.36; Si37 5.76 5.59 13.91; Si43 1.89 5.60 13.89; Si45 3.67 2.41 13.67; Si46 3.81 4.81 15.05; Si48 5.77 1.07 14.43; Si54 1.93 1.09 14.53; Br72 3.82 6.48 16.76; Br73 3.78 3.25 16.74; H74 5.03 2.70 14.33", "the path's end": "Si30 3.84 2.15 11.32; Si37 5.78 5.64 13.93; Si43 1.91 5.64 13.93; Si45 3.85 2.13 13.64; Si46 3.85 5.11 15.22; Si48 5.77 1.13 14.48; Si54 1.92 1.13 14.48; Br72 3.84 6.62 16.95; Br73 3.85 3.34 16.63; H74 3.85 3.62 13.81"}, "notes_on_the_results": {"doubts": ["Intermediate 2 lies 1.50 eV above intermediate 1. No path up to it was converged, so a higher saddle may lie there.", "By intermediate 1, Si45–Si48 parted too. The equation doesn't show that, and the energies include it.", "Another proposed path, which might be lower, came to nothing in DFT. A fragment took another site first."]}, "run_times": ["r²SCAN+rVV10 relaxation in VASP, with the learned potential PET-MAD choosing the steps (72 atoms): 493 s on 16 vCPUs (AMD EPYC).", "r²SCAN+rVV10 single point in VASP, after a rough start in RPBE, 12 runs (72 to 74 atoms): 210 to 680 s each on 32 vCPUs (AMD EPYC, Intel Xeon).", "search for the step's paths with the learned potential PET-MAD and D3(BJ) (74 atoms): 1,815 s on 16 vCPUs (AMD EPYC).", "starts for a second search with the learned potential PET-MAD and D3(BJ) (74 atoms): 196 s on 8 vCPUs (AMD EPYC).", "searches for saddles and their ends with a learned potential, and not DFT (74 atoms): 45 s on one shared H100.", "single points on a second search's paths with the learned potential PET-MAD and D3(BJ) (74 atoms): 29 s on 4 vCPUs (AMD EPYC).", "r²SCAN+rVV10 relaxation in VASP, with the learned potential PET-MAD choosing the steps, 5 runs (72 to 74 atoms): 224 to 356 s each on 32 vCPUs (AMD EPYC, Intel Xeon).", "r²SCAN+rVV10 relaxation of a molecule in VASP, with the learned potential PET-MAD choosing the steps (2 atoms): 61 s on 8 vCPUs (AMD EPYC).", "r²SCAN+rVV10 single point of a molecule in VASP, after a rough start in RPBE (2 atoms): 95 s on 8 vCPUs (AMD EPYC).", "r²SCAN+rVV10 search for saddles and their ends in VASP, with the learned potential PET-MAD choosing the steps (74 atoms): 13,581 s on 32 vCPUs (AMD EPYC).", "search for the lowest product with the learned potential PET-MAD and D3(BJ) (74 atoms): 86 s on 16 vCPUs (AMD EPYC).", "first guesses at the step's saddles with the learned potential PET-MAD and D3(BJ) (74 atoms): 171 s on 16 vCPUs (AMD EPYC).", "relaxations with a learned potential, and not DFT (74 atoms): 34 s on one shared H100.", "checks of the proposed structures with the learned potential PET-MAD and D3(BJ) (74 atoms): 17 s on 8 vCPUs (AMD EPYC).", "rev-vdW-DF2 single point of a molecule in VASP, after a rough start in RPBE (2 atoms): 32 s on 8 vCPUs (AMD EPYC).", "RPBE single point of a molecule in VASP, after a rough start in RPBE (2 atoms): 15 s on 8 vCPUs (AMD EPYC).", "HSE06-D3(BJ) single point of a molecule in VASP, after a rough start in RPBE (2 atoms): 23 s on 8 vCPUs (AMD EPYC).", "rev-vdW-DF2 single point in VASP, after a rough start in RPBE, 6 runs (72 to 74 atoms): 168 to 1,072 s each on 16 vCPUs (AMD EPYC, Intel Xeon).", "RPBE single point in VASP, after a rough start in RPBE, 6 runs (72 to 74 atoms): 138 to 405 s each on 16 vCPUs (AMD EPYC, Intel Xeon).", "HSE06-D3(BJ) single point in VASP, after a rough start in RPBE, 6 runs (72 to 74 atoms): 487 to 15,136 s each on 32 vCPUs (AMD EPYC, Intel Xeon).", "r²SCAN+rVV10 force constants by finite differences in VASP, 6 runs (72 to 74 atoms): 3,931 to 7,384 s each on 32 vCPUs (AMD EPYC, Intel Xeon).", "r²SCAN+rVV10 force constants by finite differences in VASP (2 atoms): 238 s on 8 vCPUs (AMD EPYC)."]}